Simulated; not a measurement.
{"formula": "SrO", "space_group": "Pm-3m", "property": "refractive index and optical absorption", "method": {"name": "r²SCAN by independent particles, moved to HSE06's gap, without excitons, local fields, phonons or spin–orbit coupling", "program": "dft", "known_error": "In our tests on 54 crystals with direct gaps over 1.2 eV, it missed the refractive index measured below the gap by 3% on average, while Abbe numbers were about a quarter too high, and absorption near the edge was often only half the measured."}, "notes": ["The onsets rest on HSE06's gap, which is too narrow in such oxides, and leave out excitons, which lower a real edge and so take back some of that error: little of it in MgO, and more than all of it in cubic Li₂O.", "The remaining notes are on the crystal's structure and ground state.", "The gap in r²SCAN is typically 20 to 30% too narrow, by our tests."], "structure": {"cell": {"a": 3.103}, "sites": [["Sr", "1a", 0, 0, 0], ["O", "1b", 0.5, 0.5, 0.5]], "relaxed_in": "r²SCAN", "starting_structure": "a calculated one from the Open Quantum Materials Database"}, "values": {"refractive_index_at_long_wavelengths": 1.95, "electronic_permittivity": 3.79, "refractive_index_at_589_nm": 1.98, "abbe_number": 37, "onset_of_direct_absorption_at_1_per_μm_eV": 4.39, "onset_above_band_gap_eV": 0.07, "onset_of_direct_absorption_at_10_per_μm_eV": 6.29, "direct_absorption_at_589_nm_per_μm": 0, "efficiency_of_an_ideal_solar_cell_0.5_μm_thick_by_direct_absorption_percent": 0.0}, "measured": ["Measured on SrO (Fm-3m): electronic permittivity 3.3 (from n squared).", "Measured on SrO (rock-salt, Fm-3m): electronic permittivity 3.2.", "Measured on SrO (rocksalt, Fm-3m): electronic permittivity 3.46.", "Measured on SrO (Fm-3m): refractive index 1.87 (at 589.3 nm, 293 K).", "Measured on SrO (Fm-3m): refractive index 1.871 (at 589 nm)."], "ground_state": {"method": "r²SCAN", "program": "dft", "energy_above_hull_meV_per_atom": 381, "magnetic_order": "none"}, "notes_on_the_results": {"notes": ["Every transition is moved up by 1.03 eV, which makes the least direct gap 4.39 eV, as in HSE06. The band gap in HSE06 is 4.33 eV, and without phonons nothing is absorbed between the two.", "The transition across r²SCAN's least direct gap, at Γ, is allowed: its Kane energy 2|p|²/m is 1.65 eV, as a mean over polarisations. Several states lie at each end, and the Kane energy is summed over those at one end.", "Up to 11 eV, the mean ε₂, smoothed, has a peak of 6.6 at 8.8 eV.", "The remaining notes are on the crystal's structure and ground state.", "The crystal lies 381 meV per atom above another structure of this formula, a measured one (COD 7200689) in space group Fm-3m."]}, "run_times": {"this_property": ["HSE06 single point (2 atoms, 256 k-points): 5 s on 16 vCPUs (AMD EPYC).", "r²SCAN single point with independent-particle optics, 2 runs (2 atoms, 9×9×9 k-mesh): 2 s (1 k-point for the optics, 10 empty bands) and 5 s (13 empty bands) on 4 vCPUs (Intel Xeon).", "Together these used 1.8 vCPU-minutes."]}}